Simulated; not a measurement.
{"formula": "U2RuGa8", "space_group": "P4/mmm", "property": "Mössbauer parameters", "of": {"nucleus": "99Ru"}, "method": {"name": "r²SCAN", "program": "dft", "known_error": "In our tests its isomer shifts missed 11 measured ones by 0.06 mm/s on average, of a range of 1.9."}, "notes": ["The parameters are for atoms at rest. Velocities are for the γ ray of 89.4 keV. The coupling is eQVzz, for the excited level's tabulated quadrupole moment Q of +231 mb (Stone, IAEA, INDC(NDS)-0833, 2021).", "The hyperfine field rests on the calculated magnetic order, leaves out its orbital and dipolar parts, which can be as large, and isn't given as a value. In our tests on two oxides, with parallel spins, it was 0.9 and 2.9 times the measured one.", "The isomer shift is against Ru metal, from the density at the nucleus by a straight line that is fitted to the measured shifts of 11 sites. Four of those are complex ions, which we calculated in salts of our own choice. We haven't compared this nucleus's calculated couplings with measured ones.", "Spin–orbit coupling is left out, which can move the gradients at and beside U. In our tests it moved some heavy elements' by next to nothing, and Bi's in Bi₂Se₃ by over half.", "The gradients are those of the magnetic state, whose order, uneven filling of the orbitals or slight distortion can give a site a gradient or an asymmetry that the structure's symmetry forbids.", "The remaining notes are on the crystal's structure and ground state.", "A partly filled 5f shell has several states in r²SCAN, and a calculation can end in one that is up to 0.1 eV per atom above the lowest, with another gap and another ranking of the magnetic orders. In our tests, r²SCAN's volumes for metals with moments on uranium ran from 4% too small to 7% too large.", "DFT can miss strong correlation in the 5f bands of uranium, so the real states at the Fermi level may be quite different.", "r²SCAN can give a metal moments that are too large, or that the real one lacks, and can choose the wrong order."], "caution": "The crystal's structure or ground state is in some doubt; see the notes after the results.", "values": {"sites": {"Ru": {"isomer_shift_mm_per_s": -0.34, "quadrupole_coupling_mm_per_s": -0.27, "Vzz_1e21_V_per_m2": -3.46, "asymmetry": 0, "Vzz_axis": "along c", "contact_hyperfine_field_T": null}}}, "structure": {"cell": {"a": 4.277, "c": 11.159}, "sites": [["U", "2g", 0, 0, 0.3082], ["Ru", "1a", 0, 0, 0], ["Ga", "2e", 0, 0.5, 0.5], ["Ga", "2h", 0.5, 0.5, 0.3065], ["Ga", "4i", 0, 0.5, 0.1204]], "relaxed_in": "r²SCAN", "starting_structure": "a measured one from the Crystallography Open Database"}, "ground_state": {"method": "r²SCAN", "program": "dft", "energy_above_hull_meV_per_atom": 0, "magnetic_order": "antiferromagnetic"}, "notes_on_the_results": {"notes": ["At Ru the calculation gives a contact hyperfine field of size 1.4 T.", "By Löwdin's projections, Ru's d orbitals hold 7.55 electrons, and dxy + dx²−y² − (dxz + dyz)/2 − dz² is +0.06, with z along the axis of Vzz. These counts move charge from anions to cations, so they compare only between sites with like neighbours, and to about 0.03 electron. A positive imbalance makes Vzz more positive, but uneven p orbitals, which aren't counted, often outweigh it.", "The remaining notes are on the crystal's structure and ground state.", "The ground state's moments on uranium are the spins alone, without the orbital moments that spin–orbit coupling brings. The real moments on uranium, and their order, may be quite different, and in many such metals they vanish."]}, "run_times": {"this_property": ["r²SCAN single point with electric field gradients, 2 runs (22 atoms, spin-polarised): 71 s (243 k-points) and 2.8 min (512 k-points) on 16 vCPUs (AMD EPYC).", "r²SCAN single point (22 atoms, 243 k-points, spin-polarised): 57 s on 16 vCPUs (AMD EPYC).", "Together these used 78 vCPU-minutes."]}}